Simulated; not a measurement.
{"formula": "Ba3Rh2In4", "space_group": "C2/m", "property": "plasma frequency and Fermi velocity", "method": {"name": "r²SCAN", "program": "The DFT code and BoltzTraP2 26.3.1", "known_error": "In our tests on 28 metals, its plasma frequencies missed the measured ones by 13% in the median and were mostly too high, most of all in the magnets Fe and FeSn, at 1.7 and 2.6 times the measured."}, "notes": ["BoltzTraP2 interpolated the bands from 1640 irreducible k-points. The sums over the Fermi surface are at 300 K, without spin–orbit coupling. The plasma frequency is Drude's, unscreened. All electrons are taken to have one mean free path λ, which isn't calculated. Correlations that make electrons heavier are left out."], "values": {"plasma_frequency_eV": 2.51, "rms_fermi_velocity_1e5_m_per_s": 3.25, "resistivity_times_mean_free_path_1e-16_ohm_m2": 28.8, "lowest_plasma_frequency_eV": 1.88, "highest_plasma_frequency_eV": 2.99, "resistivity_times_mean_free_path_along_best_axis_1e-16_ohm_m2": 21.6, "resistivity_times_mean_free_path_along_worst_axis_1e-16_ohm_m2": 45.5}, "structure": {"cell": {"a": 12.065, "b": 4.989, "c": 8.974, "beta": 96.67}, "sites": [["Ba", "2a", 0, 0, 0], ["Ba", "4i", 0.3941, 0, 0.3076], ["Rh", "4i", 0.299, 0, 0.6124], ["In", "4i", 0.1188, 0, 0.4057], ["In", "4i", 0.2894, 0, 0.9044]], "relaxed_in": "r²SCAN", "starting_structure": "a calculated one from the Alexandria database"}, "ground_state": {"method": "r²SCAN", "program": "dft", "energy_above_hull_meV_per_atom": 50, "magnetic_order": "none"}, "notes_on_the_results": {"notes": ["The plasma frequency is 2.99 eV at 15° from c, 2.54 along b and 1.88 at 15° from the normal to the bc plane, with a root mean square of 2.51. On their own k-mesh, these sums have 0.68 states per eV and atom at the Fermi level.", "The resistivity times λ is 21.6 × 10⁻¹⁶ Ω m² at 14° from c, 27.9 along b and 45.5 at 14° from the normal to the bc plane, with a harmonic mean of 28.8."]}, "run_times": {"this_property": ["r²SCAN single point with band energies, 7 runs (9 atoms, 200 k-points): from 12 s (bands at 85 k-points) to 46 s (bands at 1,640 k-points) on 16 vCPUs (AMD EPYC), summing to 2.8 min.", "BoltzTraP2, band interpolation and Boltzmann transport, 4 runs (9 atoms, 5 bands): from 3 s (85 irreducible k-points) to 15 s (1,640 irreducible k-points) on 4 vCPUs (AMD EPYC), summing to 25 s.", "Together these used 46 vCPU-minutes."]}}